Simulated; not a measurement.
{"formula": "CoSi", "space_group": "P2_13", "property": "relaxed structure and ground state", "method": {"name": "r²SCAN", "program": "VASP 6.6.1", "in_general": "The crystal is relaxed with density functional theory in VASP, a plane-wave PAW code, using r²SCAN, a meta-GGA functional, with spin. DFT starts from a learned potential's guess (PET-MAD or PET-OMat) where that lies near the starting structure, and from the starting structure too where the guess goes far. A few collinear magnetic orders are tried wherever a moment survives, and the relaxation keeps the starting symmetry unless such an order lowers it. All this is at 0 K, for perfectly ordered crystals, without zero-point energy, spin–orbit coupling, a Hubbard U or long-range dispersion forces. VASP gives the energies, forces and stresses, and our own optimiser moves the atoms and the cell, with the stress corrected for the finite cutoff.", "caveats": ["r²SCAN puts the magnetic metals Cr, Fe and Co too low in energy beside many of their compounds, so one that has been made can seem unstable, most of all where that element is among its competing phases. In our tests, the formation energies of CoSb, Co₂P, Zr₂Co, HfCo₂, FeGe, FeSi and Cr₃Si lay about 0.1 to 0.2 eV per atom above measured ones, but those of Pt's alloys with Cr or Fe (CrPt₃, FePt, FePt₃ and Fe₃Pt) lay about as far below."]}, "notes": ["r²SCAN puts the magnetic metals Cr, Fe and Co too low in energy beside many of their compounds, so one that has been made can seem unstable, most of all where that element is among its competing phases. In our tests, the formation energies of CoSb, Co₂P, Zr₂Co, HfCo₂, FeGe, FeSi and Cr₃Si lay about 0.1 to 0.2 eV per atom above measured ones, but those of Pt's alloys with Cr or Fe (CrPt₃, FePt, FePt₃ and Fe₃Pt) lay about as far below."], "structure": {"cell": {"a": 4.379}, "sites": [["Co", "4a", 0.104, 0.104, 0.104], ["Si", "4a", 0.4063, 0.4063, 0.4063]], "relaxed_in": "r²SCAN", "starting_structure": "a measured one from the Crystallography Open Database", "before_relaxation": {"space_group": "P2_13", "cell": {"a": 4.438}, "sites": [["Co", "4a", 0.11, 0.11, 0.11], ["Si", "4a", 0.407, 0.407, 0.407]]}}, "values": {"volume_Å3_per_atom": 10.5, "density_g_per_cm3": 6.88, "formation_energy_eV_per_atom": -0.474, "cohesive_energy_eV_per_atom": 5.16, "band_gap_eV": 0.0, "magnetic_order": "none"}, "measured": ["Measured at an unlisted temperature: a = 4.438 Å (Boren, Arkiv foer Kemi, Mineralogi och Geologi, A 11, 1, 1933; COD 1010036). Cells that old were often given in kX units, and so may be 0.2% too short. The relaxed volume is 3.9% smaller. In the measured cell, the relaxed fractional coordinates put every atom within 0.05 Å of its measured place."], "notes_on_the_results": {"notes": ["Relaxed CoSi: space group P2_13, 8 atoms in the primitive cell, 10.50 Å³ per atom, 6.88 g/cm³", "Neighbours: Co has 7 Si (1 at 2.29, 3 at 2.31 and 3 at 2.40 Å) and 6 Co at 2.69 Å. Si has 7 Co (1 at 2.29, 3 at 2.31 and 3 at 2.40 Å) and 6 Si at 2.71 Å.", "Formation energy: −0.474 eV per atom, from ferromagnetic fcc Co (space group Fm-3m, lower in r²SCAN than its usual form) and Si (space group Fd-3m).", "Cohesive energy: 5.16 eV per atom, from free atoms. The elements' own are Co 4.70, Si 4.67. These all leave out spin–orbit coupling, which usually lowers a free atom's energy more than a bound one's, and so would probably lower the crystal's cohesive energy by up to about 0.06 eV per atom.", "Magnetism: no moments. No lower state came from starting with parallel or opposed spins.", "Band gap (r²SCAN): none, as the valence and conduction bands overlap, by at least 0.21 eV. The density of states at the Fermi level, averaged over about 0.1 eV, is 0.14 per eV per atom."]}, "run_times": {"this_calculation": ["The learned potential PET-OMat, first guess at the structure, which DFT may not use (8 atoms): 12 s on 4 vCPUs (AMD EPYC).", "VASP, r²SCAN single point, 7 runs (8 atoms): from 56 s (54 k-points, spin-polarised, light settings) to 3.8 min (250 k-points, spin-polarised, light settings) on 4 vCPUs (AMD EPYC), summing to 12 min.", "VASP, r²SCAN single point, 4 runs (16 atoms, spin-polarised, light settings): from 4.8 min (5×5×5 k-mesh) to 10 min (216 k-points) on 16 vCPUs, summing to 32 min.", "The learned potential PET-OMat, finite-difference Hessian to precondition DFT's relaxation (8 atoms): 11 s on 4 vCPUs (AMD EPYC).", "VASP, r²SCAN relaxation (8 atoms, 250 k-points, 2 steps): 2.1 min on 4 vCPUs (AMD EPYC).", "VASP, r²SCAN single point with band energies (8 atoms, 9×9×9 k-mesh, bands at 351 k-points): 2.9 min on 16 vCPUs (Intel Xeon).", "Together these used 10 vCPU-hours."]}}